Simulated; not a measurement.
{"formula": "RbAgBeBr4", "space_group": "P2_1/m", "property": "relaxed structure and formation energy", "method": {"name": "r²SCAN+rVV10", "program": "dft"}, "notes": ["A learned potential took the relaxation's first steps, and DFT finished it. No distortion of lower symmetry was looked for, except any that an order of spins or orbitals brings, so the crystal may be unstable against one.", "The hull is built from a list of measured and predicted phases of these elements, in the same method. Most of those were relaxed by a learned potential and then loosely by DFT, which in a few left the potential's cell as it was.", "In our tests the cohesive energies of 22 transition metals missed by 0.4 eV per atom on average, and a compound carries its elements' errors in proportion.", "A label such as Br1 counts that element's sites, in the structure's order.", "The formation energy is relative to bcc Rb, fcc Ag, hcp Be and solid Br₂.", "Our list of phases has no other structure of this formula, so none was compared.", "r²SCAN+rVV10 puts Cu's and Ag's filled d levels too high, so such a compound's gap is typically 1 to 2 eV too narrow, and can close."], "structure": {"cell": {"a": 6.264, "b": 7.236, "c": 9.143, "beta": 109.01}, "sites": [["Rb", "2e", 0.2231, 0.25, 0.4186], ["Ag", "2e", 0.3117, 0.25, 0.9709], ["Be", "2e", 0.6828, 0.25, 0.8061], ["Br", "2e", 0.8356, 0.25, 0.624], ["Br", "2e", 0.9285, 0.25, 0.0365], ["Br", "4f", 0.4575, 0.0077, 0.7776]], "relaxed_in": "r²SCAN+rVV10", "before_relaxation": {"source": "a calculated one from the Alexandria database", "space_group": "P2_1/m", "cell": {"a": 6.547, "b": 7.531, "c": 9.256, "beta": 107.04}, "sites": [["Rb", "2e", 0.2306, 0.25, 0.4198], ["Ag", "2e", 0.3236, 0.25, 0.9796], ["Be", "2e", 0.6941, 0.25, 0.8049], ["Br", "2e", 0.821, 0.25, 0.6116], ["Br", "2e", 0.9367, 0.25, 0.0234], ["Br", "4f", 0.4754, 0.0174, 0.7863]]}}, "values": {"formation_energy_eV_per_atom": -1.201, "energy_above_hull_meV_per_atom": 20, "cohesive_energy_eV_per_atom": 3.17, "band_gap_eV": 3.57, "gap_is_direct": false, "least_direct_gap_eV": 3.63, "density_g_per_cm3": 4.42, "volume_Å3_per_atom": 27.99, "magnetic_order": "none", "dimensions_of_bonding": 3, "is_polar": false, "nearest_neighbours_Å": {"Be–Br": 2.17, "Ag–Br": 2.66, "Rb–Br": 3.38}, "neighbours": {"Rb": "9 Br at 3.38 to 3.68 Å", "Ag": "5 Br (1 at 2.66, 2 at 2.84 and 2 at 2.95 Å) [distorted AgBr₅ square pyramid]", "Be": "4 Br (2 at 2.17 and 2 at 2.21 Å) [BeBr₄ tetrahedron, angles 105 to 113°]", "Br1": "1 Be at 2.17 Å and 4 Rb (1 at 3.52, 2 at 3.64 and 1 at 3.68 Å)", "Br2": "1 Be at 2.17 Å, 1 Ag at 2.66 Å and 1 Rb at 3.38 Å", "Br3": "1 Be at 2.21 Å, 2 Ag at 2.84 and 2.95 Å and 2 Rb at 3.59 and 3.61 Å"}, "shortest_distances_of_other_pairs_Å": {"Ag–Be": 3.16, "Rb–Be": 3.77}, "lowest_mixture_of_other_formulas": [{"formula": "RbBeBr3", "space_group": "C2/m", "share_of_atoms": 0.714, "formation_energy_eV_per_atom": -1.536, "structure_is_from": "OQMD"}, {"formula": "AgBr", "space_group": "Fm-3m", "share_of_atoms": 0.286, "formation_energy_eV_per_atom": -0.436, "structure_is_from": "the Materials Project"}], "energy_above_that_mixture_meV_per_atom": 20}, "notes_on_the_results": {"notes": ["Through its 5 Br, Ag shares edges with 2 Ag and 1 Be, and corners with 3 Be. Through its 4 Br, Be shares an edge with 1 Ag, and corners with 3 Ag. That count leaves out Rb.", "No moments survive from a start with parallel spins.", "The band gap is indirect, from the zone-boundary point k = (0.5, 0, −0.5) to Γ. The least direct gap lies at Γ. Here k is in the reciprocal axes of the conventional cell."], "on_the_method": {"known_error": "On compounds with a large volume per atom in our tests, it missed measured formation enthalpies by 0.06 eV per atom and volumes by 1.7% on average. Its competing phases and elements may have used any of our builds. Put on one zero, their energies agreed within 0.13 meV per atom in nine of ten, but about one magnetic run in fifty ended in another state."}}, "run_times": {"relaxation_and_ground_state": ["The learned potential PET-MAD, first guess at the structure, which DFT may not use (14 atoms): 13 s on 4 vCPUs (AMD EPYC).", "r²SCAN+rVV10 single point (14 atoms, 24 k-points, spin-polarised): 19 s on 4 vCPUs (Intel Xeon).", "r²SCAN+rVV10 single point (14 atoms, 96 k-points): 19 s on 16 vCPUs (Intel Xeon).", "r²SCAN+rVV10 relaxation (14 atoms, 24 k-points, 7 steps): 5 s on 16 vCPUs (AMD EPYC).", "r²SCAN+rVV10 single point with band energies, 2 runs (14 atoms, 24 k-points): 4 s (bands at 36 k-points) and 6 s (bands at 85 k-points) on 16 vCPUs (AMD EPYC).", "Together these used 11 vCPU-minutes."]}}